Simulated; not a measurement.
{"series": "Ions by the loss of MeCp from Al(MeCp)Meₙ, in the gas", "what_changes": "the number of Me ligands, n", "about": "These values are gathered from the members' own records, and the series may have further members that aren't given here. A pair of members is compared in the methods that have both. The methods disagree on it if two put it in opposite orders, each by more than any stated margin, and it's otherwise too close to tell if one is within that margin. Signs are counted likewise. A percentage is null where the mean size is within the margin. Agreement between methods doesn't show that they're right.", "quantities": [{"quantity": "the threshold at 0 K of dissociative attachment, with the electron on what is lost, in eV", "methods_and_checks": ["A threshold is the least energy that an electron has to bring for the parts at rest, with no barrier or resonance calculated, and a negative one means that the step gives out energy. Single points in PySCF, in a triple-zeta basis with diffuse functions (quadruple zeta for CCSD(T)), on ωB97X-D3(BJ) structures, with a shared spin–orbit shift and, unless the value is vertical, zero-point energy. A member may never have been made. Each ion has the lowest form that any start reached. Other isomers weren't searched for, and may lie lower. Thresholds of attachment aren't checked against measurements."], "members": [{"member": "e⁻ + Al(MeCp) → Al + MeCp⁻", "ωB97M-V": 2.4, "PBE0-D3(BJ)": 2.33, "r²SCAN-D4": 2.29, "B2GP-PLYP-D3(BJ)": 2.27, "CCSD(T)": 2.28}, {"member": "e⁻ + Al(MeCp)Me → AlMe + MeCp⁻", "ωB97M-V": 0.24, "PBE0-D3(BJ)": 0.52, "r²SCAN-D4": 0.64, "B2GP-PLYP-D3(BJ)": 0.3, "CCSD(T)": 0.25}, {"member": "e⁻ + Al(MeCp)Me2 → AlMe2 + MeCp⁻", "ωB97M-V": 1.87, "PBE0-D3(BJ)": 1.7, "r²SCAN-D4": 1.65, "B2GP-PLYP-D3(BJ)": 1.68, "CCSD(T)": 1.73}], "agreement": {"margin": 0.05, "all methods": {"on_each_member's_sign": {"agree": 3, "disagree": 0}, "on_each_pair's_order": {"agree": 3, "disagree": 0}}, "PBE0-D3(BJ) against ωB97M-V": {"on_each_member's_sign": {"agree": 3, "disagree": 0}, "on_each_pair's_order": {"agree": 3, "disagree": 0}, "mean_difference": 0.0133, "mean_absolute_difference_as_percent_of_the_mean_size": 11.5, "mean_absolute_difference_in_changes_between_members_as_percent_of_their_mean_size": 20.8}, "r²SCAN-D4 against ωB97M-V": {"on_each_member's_sign": {"agree": 3, "disagree": 0}, "on_each_pair's_order": {"agree": 3, "disagree": 0}, "mean_difference": 0.0233, "mean_absolute_difference_as_percent_of_the_mean_size": 16.2, "mean_absolute_difference_in_changes_between_members_as_percent_of_their_mean_size": 28.7}, "B2GP-PLYP-D3(BJ) against ωB97M-V": {"on_each_member's_sign": {"agree": 3, "disagree": 0}, "on_each_pair's_order": {"agree": 3, "disagree": 0}, "mean_difference": -0.0867, "mean_absolute_difference_as_percent_of_the_mean_size": 8.4, "mean_absolute_difference_in_changes_between_members_as_percent_of_their_mean_size": 11.6}, "CCSD(T) against ωB97M-V": {"on_each_member's_sign": {"agree": 3, "disagree": 0}, "on_each_pair's_order": {"agree": 3, "disagree": 0}, "mean_difference": -0.0833, "mean_absolute_difference_as_percent_of_the_mean_size": 6.0, "mean_absolute_difference_in_changes_between_members_as_percent_of_their_mean_size": 6.9}}}, {"quantity": "the threshold at 0 K of dissociative ionisation, in eV", "methods_and_checks": ["A threshold is the least energy that an electron has to bring for the parts at rest, with no barrier or resonance calculated, and a negative one means that the step gives out energy. Single points in PySCF, in a triple-zeta basis with diffuse functions (quadruple zeta for CCSD(T)), on ωB97X-D3(BJ) structures, with a shared spin–orbit shift and, unless the value is vertical, zero-point energy. A member may never have been made. Each ion has the lowest form that any start reached. Other isomers weren't searched for, and may lie lower. The check that follows covers only the members that are marked as within it. On 16 measured thresholds of dissociative ionisation (of halomethanes, three hydrides and three carbonyls), ωB97M-V is off by a mean of 0.25 eV (2.1%), which passes the limit of 3% that was set beforehand, as do its trends."], "members": [{"member": "e⁻ + Al(MeCp) → Al⁺ + MeCp + 2 e⁻", "ωB97M-V": 9.66, "PBE0-D3(BJ)": 9.96, "r²SCAN-D4": 9.96, "B2GP-PLYP-D3(BJ)": 9.8, "CCSD(T)": 9.91}, {"member": "e⁻ + Al(MeCp)Me → AlMe⁺ + MeCp + 2 e⁻", "ωB97M-V": 9.58, "PBE0-D3(BJ)": 9.71, "r²SCAN-D4": 9.69, "B2GP-PLYP-D3(BJ)": 9.63, "CCSD(T)": 9.76}, {"member": "e⁻ + Al(MeCp)Me2 → AlMe2⁺ + MeCp + 2 e⁻", "ωB97M-V": 9.47, "PBE0-D3(BJ)": 9.45, "r²SCAN-D4": 9.42, "B2GP-PLYP-D3(BJ)": 9.44, "CCSD(T)": 9.56}], "agreement": {"margin": 0.05, "all methods": {"on_each_member's_sign": {"agree": 3, "disagree": 0}, "on_each_pair's_order": {"agree": 3, "disagree": 0}}, "PBE0-D3(BJ) against ωB97M-V": {"on_each_member's_sign": {"agree": 3, "disagree": 0}, "on_each_pair's_order": {"agree": 3, "disagree": 0}, "mean_difference": 0.137, "mean_absolute_difference_as_percent_of_the_mean_size": 1.6, "mean_absolute_difference_in_changes_between_members_as_percent_of_their_mean_size": 168.4}, "r²SCAN-D4 against ωB97M-V": {"on_each_member's_sign": {"agree": 3, "disagree": 0}, "on_each_pair's_order": {"agree": 3, "disagree": 0}, "mean_difference": 0.12, "mean_absolute_difference_as_percent_of_the_mean_size": 1.6, "mean_absolute_difference_in_changes_between_members_as_percent_of_their_mean_size": 184.2}, "B2GP-PLYP-D3(BJ) against ωB97M-V": {"on_each_member's_sign": {"agree": 3, "disagree": 0}, "on_each_pair's_order": {"agree": 3, "disagree": 0}, "mean_difference": 0.0533, "mean_absolute_difference_as_percent_of_the_mean_size": 0.8, "mean_absolute_difference_in_changes_between_members_as_percent_of_their_mean_size": 89.5}, "CCSD(T) against ωB97M-V": {"on_each_member's_sign": {"agree": 3, "disagree": 0}, "on_each_pair's_order": {"agree": 3, "disagree": 0}, "mean_difference": 0.173, "mean_absolute_difference_as_percent_of_the_mean_size": 1.8, "mean_absolute_difference_in_changes_between_members_as_percent_of_their_mean_size": 84.2}}}, {"quantity": "the threshold at 0 K of dissociative attachment, with the electron on what remains, in eV", "methods_and_checks": ["A threshold is the least energy that an electron has to bring for the parts at rest, with no barrier or resonance calculated, and a negative one means that the step gives out energy. Single points in PySCF, in a triple-zeta basis with diffuse functions (quadruple zeta for CCSD(T)), on ωB97X-D3(BJ) structures, with a shared spin–orbit shift and, unless the value is vertical, zero-point energy. A member may never have been made. Each ion has the lowest form that any start reached. Other isomers weren't searched for, and may lie lower. Thresholds of attachment aren't checked against measurements."], "members": [{"member": "e⁻ + Al(MeCp) → Al⁻ + MeCp", "ωB97M-V": 3.68, "PBE0-D3(BJ)": 3.37, "r²SCAN-D4": 3.21, "B2GP-PLYP-D3(BJ)": 3.62, "CCSD(T)": 3.51}, {"member": "e⁻ + Al(MeCp)Me2 → AlMe2⁻ + MeCp", "ωB97M-V": 2.54, "PBE0-D3(BJ)": 2.48, "r²SCAN-D4": 2.44, "B2GP-PLYP-D3(BJ)": 2.53, "CCSD(T)": 2.41}], "agreement": {"margin": 0.05, "all methods": {"on_each_member's_sign": {"agree": 2, "disagree": 0}, "on_each_pair's_order": {"agree": 1, "disagree": 0}}, "PBE0-D3(BJ) against ωB97M-V": {"on_each_member's_sign": {"agree": 2, "disagree": 0}, "on_each_pair's_order": {"agree": 1, "disagree": 0}, "mean_difference": -0.185, "mean_absolute_difference_as_percent_of_the_mean_size": 5.9, "mean_absolute_difference_in_changes_between_members_as_percent_of_their_mean_size": 21.9}, "r²SCAN-D4 against ωB97M-V": {"on_each_member's_sign": {"agree": 2, "disagree": 0}, "on_each_pair's_order": {"agree": 1, "disagree": 0}, "mean_difference": -0.285, "mean_absolute_difference_as_percent_of_the_mean_size": 9.2, "mean_absolute_difference_in_changes_between_members_as_percent_of_their_mean_size": 32.5}, "B2GP-PLYP-D3(BJ) against ωB97M-V": {"on_each_member's_sign": {"agree": 2, "disagree": 0}, "on_each_pair's_order": {"agree": 1, "disagree": 0}, "mean_difference": -0.035, "mean_absolute_difference_as_percent_of_the_mean_size": 1.1, "mean_absolute_difference_in_changes_between_members_as_percent_of_their_mean_size": 4.4}, "CCSD(T) against ωB97M-V": {"on_each_member's_sign": {"agree": 2, "disagree": 0}, "on_each_pair's_order": {"agree": 1, "disagree": 0}, "mean_difference": -0.15, "mean_absolute_difference_as_percent_of_the_mean_size": 4.8, "mean_absolute_difference_in_changes_between_members_as_percent_of_their_mean_size": 3.5}}}]}